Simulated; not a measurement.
{"reaction": "GeH2Et2 → GeHEt2 + H", "what": "Loss of H from diethylgermane as a radical, in the gas", "ligands": {"Et": "ethyl"}, "about": "Each species is calculated as one uncharged molecule in vacuum, in its lowest form found, whatever its form in a real solid, liquid or vapour. Molecules are chosen to fill series, and some have never been made.", "series": ["Loss of H from MH2Et2 as a radical, in the gas", "Loss of H from GeH2Z2 as a radical, in the gas", "Loss of H from GeHₙEt₄₋ₙ as a radical, in the gas"], "method": {"program": "The DFT code, in Gaussian basis sets, with all electrons and scalar relativity (X2C).", "structures": "Shapes, conformers and spins were searched with the learned potential OrbMol-v2. The lowest few of each spin were then relaxed in PBE0-D3(BJ), which also gave the harmonic vibrations. That used x2c-TZVPPall on C and H, and the energies' basis on other atoms.", "energies": "Single points on those structures, each with a search for lower electronic states, in x2c-TZVPPall (quadruple zeta from K on) with added diffuse functions, and with no counterpoise correction. Open shells are unrestricted, and so is a singlet where that lowers it. Each species has the spin that is lowest in ωB97M-V, which is the main method. ωB97M(2) is a double hybrid.", "CCSD(T)": "On restricted Hartree–Fock orbitals, in x2c-TZVPPall, plus MP2's change on going to x2c-QZVPPall with added diffuse functions. Hf to Hg instead have cc-pwCVTZ-PP and cc-pwCVQZ-PP, with core potentials. The valence is correlated, with any shells just under it, and the rest is frozen. It isn't extrapolated to a complete basis.", "thermal_terms": "An ideal gas at 1 bar, of rigid rotors with PBE0-D3(BJ)'s unscaled harmonic vibrations. The entropy of modes under about 100 cm⁻¹ is damped by Grimme's formula. Only one conformer counts, so entropies and free energies of floppy molecules are rough. All the methods share these terms, and the spin–orbit shift.", "charges_and_bond_orders": "Intrinsic charges and spin populations come from the DFT code's own form of intrinsic atomic orbitals, and bond orders are Wiberg–Mayer indices in similar orbitals.", "spin_orbit_coupling": "Only degenerate radicals' first-order lowering is counted, from their PBE0 orbitals, or for a free atom from the DFT code's built-in PBE atom."}, "check_against_measurements": "On 36 measured main-group bond enthalpies (nearly all to H, halogens or alkyls, and none of them to Ga or In), ωB97M-V is off by a mean of 10 kJ/mol (3.1%), and passes the marks that were set beforehand. Its changes between like molecules are 18% off, and 40 of the 40 clear ones have the right sign. The other methods' mean errors are PBE0-D3(BJ) 4.7% on 39, r²SCAN-D4 5.4% on 39, ωB97M(2) 3.3%, CCSD(T) 3.3% on 38. Cases that the two ωB97M functionals were probably fitted to don't count for those.", "check_of_the_search": "Of 139 random reactions that were searched again, with 2.5 times the effort and other random starts, 0 of 263 species and 2 of 32 saddles came out over 4 kJ/mol lower. The largest fall in a barrier was 41 kJ/mol (13%). The reaction enthalpies moved by a mean of 0.1 kJ/mol (0.04%). That leaves out 1 whose repeat hadn't ended.", "products_less_reactants": {"enthalpy_at_298_K_kJ_per_mol": {"ωB97M-V": 353.6, "PBE0-D3(BJ)": 342.3, "r²SCAN-D4": 344.0, "ωB97M(2)": 358.2, "CCSD(T)": 359.1}, "agreement": "The 5 values agree on its sign. They span 17 kJ/mol, or 5% of ωB97M-V's.", "its_parts_kJ_per_mol": {"ωB97M-V electronic energy": 371.4, "spin–orbit shift": 0.0, "PBE0-D3(BJ) zero-point energy": -23.6, "heating to 298 K": 5.8}, "PBE0-D3(BJ)_entropy_at_298_K_J_per_mol_K": 125, "ωB97M-V_Gibbs_energy_at_1_bar_kJ_per_mol": {"298 K": 316, "500 K": 291, "700 K": 264}, "D3(BJ)_dispersion's_part_of_PBE0's_value_kJ_per_mol": 1.2}, "the_broken_bond_in_PBE0-D3(BJ)": {"ligand": "H", "distances_Å": {"Ge–H": 1.537}, "bond_order": 0.95, "relaxed_force_constant_N_per_m": 258, "ligand's_intrinsic_charge_e": -0.11, "ligand's_Bader_charge_e": -0.37, "electronic_energy_to_part_the_unrelaxed_fragments_kJ_per_mol": 360, "their_relaxation_afterwards_kJ_per_mol": {"the rest": 0, "the ligand": 0}}, "ceilings_on_the_rate": {"method": "A rough ceiling, as no path was searched: the equilibrium constant, times the rate at which the two products would rejoin if every collision of hard spheres 5 Å across did so, and at most kT/h. A barrier to rejoining, a change of spin or the need to line up makes the real rate lower, perhaps by powers of ten. It's the forward rate alone, in the high-pressure limit, so a small molecule at a reactor's pressure can be far slower, and a surface far faster. The rates aren't checked against measurements, and an error of 10 kJ/mol changes one 8-fold at 300 °C. The methods share their entropies, whose error can be tenfold too, and isn't in the spread.", "200 °C": {"log10_of_the_rate_per_s": {"ωB97M-V": -21.9, "PBE0-D3(BJ)": -20.6, "r²SCAN-D4": -20.8, "ωB97M(2)": -22.4, "CCSD(T)": -22.5}, "spread_across_methods_in_powers_of_ten": 1.9, "in_ωB97M-V": {"set_by": "the products' parting", "ΔH_kJ_per_mol": 356, "log10_of_the_prefactor_of_exp(−ΔH/RT)_per_s": 17.4}}, "300 °C": {"log10_of_the_rate_per_s": {"ωB97M-V": -15.1, "PBE0-D3(BJ)": -14.0, "r²SCAN-D4": -14.2, "ωB97M(2)": -15.5, "CCSD(T)": -15.6}, "spread_across_methods_in_powers_of_ten": 1.5, "in_ωB97M-V": {"set_by": "the products' parting", "ΔH_kJ_per_mol": 357, "log10_of_the_prefactor_of_exp(−ΔH/RT)_per_s": 17.5}}, "400 °C": {"log10_of_the_rate_per_s": {"ωB97M-V": -10.3, "PBE0-D3(BJ)": -9.4, "r²SCAN-D4": -9.5, "ωB97M(2)": -10.6, "CCSD(T)": -10.7}, "spread_across_methods_in_powers_of_ten": 1.3, "in_ωB97M-V": {"set_by": "the products' parting", "ΔH_kJ_per_mol": 358, "log10_of_the_prefactor_of_exp(−ΔH/RT)_per_s": 17.5}}}, "species": [{"species": "GeH2Et2", "name": "diethylgermane", "formula": "C4H12Ge", "spin": "singlet", "starts_relaxed": {"by the learned potential": 32, "by DFT, until clearly higher": 3}, "in_PBE0-D3(BJ)": {"bonds_to_the_centre": [{"ligand": "H", "count": 2, "distances_Å": {"Ge–H": 1.536}, "bond_order": 0.95, "relaxed_force_constant_N_per_m": 258, "ligand's_intrinsic_charge_e": -0.11}, {"ligand": "Et", "count": 2, "distances_Å": {"Ge–C": 1.957}, "bond_order": 0.93, "relaxed_force_constant_N_per_m": 250, "ligand's_intrinsic_charge_e": -0.22}], "angles_degrees": {"C–Ge–C": [110], "C–Ge–H": [109, 110], "H–Ge–H": [108]}, "centre's_charge_e": {"intrinsic": 0.65, "Bader": 1.46}, "dipole_moment_D": 0.79, "highest_filled_level_eV": -7.79, "orbital_gap_eV": 7.6, "zero_point_energy_kJ_per_mol": 384.8, "entropy_at_298_K_J_per_mol_K": 373, "strongest_harmonic_infrared_bands_[cm⁻¹,km/mol]": [[766, 125], [876, 68], [2108, 321], [3038, 64], [3119, 65]], "atoms_Å": "Ge 0.000 0.000 0.000; H 1.525 -0.119 -0.142; H -0.479 1.155 -0.894; C -0.486 -2.845 0.335; C -0.838 -1.674 -0.571; H -0.813 -2.669 1.362; H 0.593 -3.018 0.363; H -0.957 -3.771 -0.002; H -1.919 -1.514 -0.596; H -0.531 -1.871 -1.601; C -1.972 0.421 2.090; C -0.468 0.384 1.861; H -2.438 -0.536 1.845; H -2.217 0.644 3.132; H -2.452 1.182 1.471; H -0.008 1.336 2.136; H 0.002 -0.378 2.488"}}, {"species": "GeHEt2", "name": "diethylhydridogermanium", "formula": "C4H11Ge", "spin": "doublet", "⟨S²⟩_in_ωB97M-V": 0.751, "starts_relaxed": {"by the learned potential": 32, "by DFT, until clearly higher": 3}, "in_PBE0-D3(BJ)": {"bonds_to_the_centre": [{"ligand": "H", "count": 1, "distances_Å": {"Ge–H": 1.549}, "bond_order": 0.94, "relaxed_force_constant_N_per_m": 239, "ligand's_intrinsic_charge_e": -0.1}, {"ligand": "Et", "count": 2, "distances_Å": {"Ge–C": 1.97}, "bond_order": 0.93, "relaxed_force_constant_N_per_m": 229, "ligand's_intrinsic_charge_e": -0.2}], "angles_degrees": {"C–Ge–C": [110], "C–Ge–H": [109, 110]}, "centre's_charge_e": {"intrinsic": 0.5, "Bader": 1.04}, "centre's_intrinsic_spin_population": 0.89, "dipole_moment_D": 0.97, "highest_filled_level_eV": -5.44, "orbital_gap_eV": 3.31, "zero_point_energy_kJ_per_mol": 361.1, "entropy_at_298_K_J_per_mol_K": 383, "strongest_harmonic_infrared_bands_[cm⁻¹,km/mol]": [[642, 38], [744, 50], [2032, 198], [3036, 71], [3122, 56]], "atoms_Å": "Ge 0.000 0.000 0.000; H -1.255 -0.873 -0.246; C -0.716 2.075 -1.907; C -0.417 1.877 -0.425; H -1.569 1.473 -2.227; H -0.949 3.121 -2.129; H 0.136 1.793 -2.530; H 0.431 2.490 -0.113; H -1.268 2.176 0.190; C 2.711 0.254 -1.068; C 1.484 -0.641 -1.126; H 2.480 1.274 -1.385; H 3.115 0.314 -0.055; H 3.508 -0.114 -1.718; H 1.723 -1.661 -0.819; H 1.095 -0.706 -2.148"}}, {"species": "H", "name": "hydrogen atom", "formula": "H", "smiles": "[H]", "spin": "doublet", "⟨S²⟩_in_ωB97M-V": 0.75}], "run_times": ["search over shapes, conformers and spins, with the learned potential OrbMol-v2, 2 runs (16 to 17 atoms): 83 to 86 s each on 4 vCPUs (AMD EPYC).", "PBE0-D3(BJ) relaxations and vibrations, in the DFT code, 2 runs (16 to 17 atoms): 176 to 194 s each on 8 vCPUs (AMD EPYC).", "single points in four functionals, with PBE0's charges and bond orders, in the DFT code, 2 runs (16 to 17 atoms): 52 to 73 s each on 8 vCPUs (AMD EPYC).", "PBE0-D3(BJ) relaxations and vibrations, in the DFT code (1 atoms): 4 s on 4 vCPUs (Intel Xeon).", "single points in four functionals, with PBE0's charges and bond orders, in the DFT code (1 atoms): 7 s on 4 vCPUs (Intel Xeon).", "CCSD(T) in a triple-zeta basis, and MP2 in a quadruple-zeta one, in the DFT code, 2 runs (16 to 17 atoms): 121 to 394 s each on 16 vCPUs (AMD EPYC).", "CCSD(T) in a triple-zeta basis, and MP2 in a quadruple-zeta one, in the DFT code (1 atoms): 2 s on 4 vCPUs (AMD EPYC).", "PBE0-D3(BJ) single points of the two unrelaxed fragments, in the DFT code (16 atoms): 6 s on 4 vCPUs (AMD EPYC)."]}